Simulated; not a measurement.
{"material": "HfO2 with Al on 6.25% of the cation sites, Si on 3.12% of the cation sites and compensating vacancies on 1.56% of the O sites, stress-free", "wanted": "its permittivity, stiffness and piezoelectric constants", "series": ["Fluorite oxides with 2 Al on cation sites, 1 Si on cation sites and 1 anion vacancy, in a cell of 32 formula units, stress-free: the host changes", "HfO2 with 2 X on cation sites, 1 Si on cation sites and 1 anion vacancy, in a cell of 32 formula units, stress-free: the element X changes", "HfO2 with 2 Al on cation sites, 1 X on cation sites and 1 anion vacancy, in a cell of 32 formula units, stress-free: the element X changes", "HfO2 with 2n Al on cation sites, n Si on cation sites and n anion vacancies, in a cell of 32 formula units, stress-free: the number n changes"], "method": "Plane-wave PAW DFT in our DFT code, at 0 K, in a neutral periodic cell of 32 formula units, Hf29Al2SiO63, with a smooth cutoff centred at 570 eV (510 in HSE06). Structures were searched with the learned potential PET-MAD, and relaxed on the forces of r²SCAN+rVV10. The cations are in one fixed quasi-random arrangement. Vacancies and guest anions are on the lowest sites that a search of each stress-free phase found. The search for the tetragonal phase leans against forms in which Hf and Zr lose their eighth bond, so such a form can lie lower. The cell's edges are relaxed and its angles held, but for the monoclinic one. Values in r²SCAN, PBEsol, LDA and HSE06 are each relaxed again in that functional, on its own lattice. Gaps are between the last filled and the first empty level on four k-points that include Γ, after a search for lower electronic states. Optical permittivities and Born charges are by perturbation theory, on k-points that our DFT code refines. The ions' harmonic response, the stiffness and the Berry phases are by finite differences on the k-point (¼, ¼, ¼), and in HSE06 on those four points.", "definitions": "Permittivities are relative and at fixed strain, stiffnesses are at fixed field, and piezoelectric constants are the proper ones. All are those of one domain, with no part from moving walls, hopping defects or a change of phase. Axes 1, 2 and 3 are x, y and z, which lie along or near each cell's a, b and c. In the polar phase a is the long axis, and c points along the polarisation as counted from the fluorite structure. The tetragonal phase has a cell like the fluorite's, and its fourfold axis is that of its largest shift, which is usually a. d33f is along c, with the plane across it clamped. A mean is a third of the trace. The effective polar frequency is that at which one vibration with all the Born charges' strength would give the ions' part of the permittivity. The shifts are means along axis 3, for a field or a strain along it, and linearity is tested only there. Coordinations are Hoppe's effective ones.", "known_errors": ["Mean errors of r²SCAN+rVV10 against measurements at room temperature, with marks that were set beforehand: monoclinic and polar fluorites' static permittivity, 17% on 4 values (mark 25%); bulk yttria-stabilised zirconia's static permittivity, 21% on 4 values (mark 20%) and 44% on 1 change with doping, which misses; doped tetragonal and cubic films' static permittivity, 41% on 6 values (mark 25%), which misses; yttria-stabilised zirconia's optical permittivity, 9% on 1 value (mark 10%).", "For HfO2 and its alloys alone, the sizes were off by these amounts: static permittivity −31 to +145% (8 values).", "For ZrO2 and its alloys alone, the sizes were off by these amounts: static permittivity −11 to +27% (6 values); optical permittivity +9% (1 value).", "Laboratories differ by up to about half on these permittivities. Stiffnesses, piezoelectric constants, strained films and uncompensated vacancies weren't checked against measurements.", "Against denser k-meshes, in one or two doped cells, the semilocal permittivities, stiffnesses and e33 moved by 0.2% at most, and the shears' e by under 2%, but the one k-point splits tetragonal HfO2's two equal principal values by up to 6%.", "In 16 polar cells VASP, along our DFT code's patterns of shifts, differed on average by 2.9% in the ions' part of ε33, 3.7% in e33 and 0.6% in C33.", "In 3 doped hafnias, the standard deviation between two or three quasi-random arrangements was 0 to 2% in the monoclinic phase's mean static permittivity, 1 to 5% in the polar one's, 18 to 39% in the tetragonal one's and 7 to 43% in e33.", "In 5 doped zirconias, the standard deviation between two or three quasi-random arrangements was 0 to 1% in the monoclinic phase's mean static permittivity, 1 to 10% in the polar one's, 2 to 7% in the tetragonal one's and 3 to 32% in e33."], "doubts": ["Some of these results are doubtful; see the notes after them."], "phases": {"polar orthorhombic (Pca2₁)": {"mean_static_permittivity": {"r²SCAN+rVV10": 26.0, "r²SCAN": 26.4, "PBEsol": 27.2, "LDA": 26.1, "HSE06": 25.4}, "static_permittivity_11_22_33": {"r²SCAN+rVV10": [18.7, 25.2, 34.0], "r²SCAN": [19.0, 26.6, 33.5], "PBEsol": [20.0, 26.9, 34.6], "LDA": [19.0, 25.3, 33.9], "HSE06": [18.5, 25.7, 32.1]}, "mean_optical_permittivity": {"r²SCAN+rVV10": 4.59, "r²SCAN": 4.56, "PBEsol": 4.99, "LDA": 5.01, "HSE06": 4.3}, "e33_C_per_m2": {"r²SCAN+rVV10": -1.66, "r²SCAN": -1.62, "PBEsol": -1.43, "LDA": -1.36, "HSE06": -1.7}, "e31_C_per_m2": {"r²SCAN+rVV10": -1.98, "r²SCAN": -2.16, "PBEsol": -1.67, "LDA": -1.24, "HSE06": -2.22}, "e32_C_per_m2": {"r²SCAN+rVV10": -1.55, "r²SCAN": -1.49, "PBEsol": -1.55, "LDA": -1.58, "HSE06": -1.43}, "e15_C_per_m2": {"r²SCAN+rVV10": -0.5, "r²SCAN": -0.51, "PBEsol": -0.48, "LDA": -0.31, "HSE06": -0.5}, "e24_C_per_m2": {"r²SCAN+rVV10": 0.83, "r²SCAN": 0.86, "PBEsol": 0.92, "LDA": 0.95, "HSE06": 0.74}, "d33_pm_per_V": {"r²SCAN+rVV10": -4.1, "r²SCAN": -3.0, "PBEsol": -2.8, "LDA": -2.1, "HSE06": -3.0}, "d31_pm_per_V": {"r²SCAN+rVV10": -6.8, "r²SCAN": -6.8, "PBEsol": -4.2, "LDA": -1.8, "HSE06": -6.4}, "d32_pm_per_V": {"r²SCAN+rVV10": -1.1, "r²SCAN": -0.6, "PBEsol": -2.0, "LDA": -3.7, "HSE06": -0.4}, "d15_pm_per_V": {"r²SCAN+rVV10": -25.4, "r²SCAN": -29.7, "PBEsol": -22.0, "LDA": -9.4, "HSE06": -36.4}, "d24_pm_per_V": {"r²SCAN+rVV10": 9.8, "r²SCAN": 10.7, "PBEsol": 12.9, "LDA": 13.0, "HSE06": 9.1}, "d33f_pm_per_V": {"r²SCAN+rVV10": -6.04, "r²SCAN": -4.6, "PBEsol": -4.54, "LDA": -3.93, "HSE06": -4.25}, "C11_C22_C33_GPa": {"r²SCAN+rVV10": [308, 401, 412], "r²SCAN": [273, 394, 402], "PBEsol": [300, 380, 396], "LDA": [348, 404, 421], "HSE06": [258, 395, 399]}, "C23_C13_C12_GPa": {"r²SCAN+rVV10": [140, 94, 124], "r²SCAN": [136, 79, 112], "PBEsol": [136, 98, 122], "LDA": [147, 120, 140], "HSE06": [132, 68, 106]}, "C44_C55_C66_GPa": {"r²SCAN+rVV10": [77, 21, 94], "r²SCAN": [75, 17, 86], "PBEsol": [70, 23, 89], "LDA": [76, 36, 98], "HSE06": [78, 14, 86]}, "Hill_bulk_and_shear_moduli_GPa": {"r²SCAN+rVV10": [200, 72], "r²SCAN": [186, 67], "PBEsol": [196, 70], "LDA": [219, 82], "HSE06": [178, 64]}, "gap_eV": {"r²SCAN+rVV10": 4.35, "r²SCAN": 4.37, "PBEsol": 3.86, "LDA": 3.85, "HSE06": 5.52}, "lattice_constants_A": {"r²SCAN+rVV10": [5.23, 4.972, 5.022], "r²SCAN": [5.255, 4.983, 5.036], "PBEsol": [5.225, 4.974, 5.02], "LDA": [5.169, 4.935, 4.978], "HSE06": [5.256, 4.985, 5.038]}, "what_explains_them_in_r²SCAN+rVV10": {"volume_per_cation_site_A3": 32.65, "density_g_per_cm3": 9.96, "by_element": {"Al": {"coordination": 5.0, "bond_A": 1.895, "bader_charge_e": 2.59, "mean_born_charge_e": 3.33, "shift_against_O_pm_per_MV_per_cm": 1.43, "shift_against_O_pm_per_percent_of_strain": -1.92}, "Hf": {"coordination": 6.4, "bond_A": 2.118, "bader_charge_e": 2.73, "mean_born_charge_e": 5.14, "shift_against_O_pm_per_MV_per_cm": 1.24, "shift_against_O_pm_per_percent_of_strain": -1.05}, "Si": {"coordination": 5.8, "bond_A": 1.807, "bader_charge_e": 3.32, "mean_born_charge_e": 4.36, "shift_against_O_pm_per_MV_per_cm": 0.92, "shift_against_O_pm_per_percent_of_strain": -0.43}, "O": {"coordination": 3.2, "bond_A": 2.084, "bader_charge_e": -1.39, "mean_born_charge_e": -2.54}}, "largest_shear_stress_that_the_held_shape_leaves_GPa": 0.9, "anions'_mean_polar_shift_A": 0.203, "vacancies'_and_guest_anions'_sites": [{"what": "anion vacancy", "bonded_sites": ["Al", "Hf", "Hf"], "nearest_dopant_A": 2.1}], "effective_polar_frequency_per_cm": 271, "ions'_part_of_the_permittivity_33": {"linear": 29.4, "between fields of ±1 MV/cm": 29.1}, "with_the_ions_clamped": {"e33_C_per_m2": 0.49, "C33_GPa": 470}, "ions'_part_of_e33_C_per_m2": {"linear": -2.15, "between strains of ±0.5%": -2.13}}}, "tetragonal (P4₂/nmc)": {"mean_static_permittivity": {"r²SCAN+rVV10": 28.5, "r²SCAN": 29.4, "PBEsol": 30.8, "LDA": 27.6, "HSE06": 28.8}, "static_permittivity's_principal_values": {"r²SCAN+rVV10": [18.4, 30.9, 36.3], "r²SCAN": [18.9, 32.5, 36.9], "PBEsol": [19.5, 33.2, 39.7], "LDA": [18.6, 30.8, 33.4], "HSE06": [18.6, 31.5, 36.3]}, "mean_optical_permittivity": {"r²SCAN+rVV10": 4.56, "r²SCAN": 4.54, "PBEsol": 4.95, "LDA": 4.97, "HSE06": 4.28}, "Hill_bulk_and_shear_moduli_GPa": {"r²SCAN+rVV10": [206, 68]}, "gap_eV": {"r²SCAN+rVV10": 4.82, "r²SCAN": 4.85, "PBEsol": 4.26, "LDA": 4.22, "HSE06": 6.04}, "lattice_constants_A": {"r²SCAN+rVV10": [5.175, 5.023, 5.045], "r²SCAN": [5.196, 5.034, 5.056], "PBEsol": [5.171, 5.023, 5.046], "LDA": [5.115, 4.982, 5.005], "HSE06": [5.193, 5.036, 5.058]}, "share_of_Hf_and_Zr_with_eight_bonds_of_those_that_vacancies_allow": {"r²SCAN+rVV10": 0.39, "r²SCAN": 0.35, "PBEsol": 0.39, "LDA": 0.39, "HSE06": 0.39}, "what_explains_them_in_r²SCAN+rVV10": {"volume_per_cation_site_A3": 32.78, "density_g_per_cm3": 9.918, "by_element": {"Al": {"coordination": 4.8, "bond_A": 1.865, "bader_charge_e": 2.59, "mean_born_charge_e": 3.26, "shift_against_O_pm_per_MV_per_cm": 0.74}, "Hf": {"coordination": 6.5, "bond_A": 2.124, "bader_charge_e": 2.73, "mean_born_charge_e": 5.15, "shift_against_O_pm_per_MV_per_cm": 1.15}, "Si": {"coordination": 4.0, "bond_A": 1.638, "bader_charge_e": 3.31, "mean_born_charge_e": 3.49, "shift_against_O_pm_per_MV_per_cm": 0.49}, "O": {"coordination": 3.1, "bond_A": 2.076, "bader_charge_e": -1.39, "mean_born_charge_e": -2.53}}, "largest_shear_stress_that_the_held_shape_leaves_GPa": 2.5, "anions'_mean_tetragonal_shift_along_a_b_c_A": [0.31, 0.01, 0.08], "vacancies'_and_guest_anions'_sites": [{"what": "anion vacancy", "bonded_sites": ["Hf", "Hf", "Hf", "Si"], "nearest_dopant_A": 2.1}], "effective_polar_frequency_per_cm": 253, "ions'_part_of_the_permittivity_33": {"linear": 26.5, "between fields of ±1 MV/cm": 26.6}}}, "monoclinic (P2₁/c)": {"mean_static_permittivity": {"r²SCAN+rVV10": 16.9, "r²SCAN": 17.2, "PBEsol": 18.8, "LDA": 17.0, "HSE06": 16.7}, "static_permittivity's_principal_values": {"r²SCAN+rVV10": [14.3, 17.2, 19.3], "r²SCAN": [14.6, 17.5, 19.5], "PBEsol": [15.8, 18.1, 22.6], "LDA": [14.5, 17.3, 19.3], "HSE06": [14.4, 17.0, 18.8]}, "mean_optical_permittivity": {"r²SCAN+rVV10": 4.41, "r²SCAN": 4.39, "PBEsol": 4.78, "LDA": 4.8, "HSE06": 4.13}, "Hill_bulk_and_shear_moduli_GPa": {"r²SCAN+rVV10": [209, 91]}, "gap_eV": {"r²SCAN+rVV10": 4.54, "r²SCAN": 4.61, "PBEsol": 3.97, "LDA": 3.9, "HSE06": 5.77}, "lattice_constants_A": {"r²SCAN+rVV10": [5.302, 5.09, 5.105], "r²SCAN": [5.318, 5.104, 5.117], "PBEsol": [5.285, 5.088, 5.122], "LDA": [5.229, 5.041, 5.086], "HSE06": [5.318, 5.113, 5.117]}, "what_explains_them_in_r²SCAN+rVV10": {"angles_deg": [90.0, 90.0, 99.2], "volume_per_cation_site_A3": 33.99, "density_g_per_cm3": 9.566, "by_element": {"Al": {"coordination": 5.3, "bond_A": 1.93, "bader_charge_e": 2.59, "mean_born_charge_e": 3.37, "shift_against_O_pm_per_MV_per_cm": 0.52}, "Hf": {"coordination": 6.4, "bond_A": 2.111, "bader_charge_e": 2.72, "mean_born_charge_e": 5.07, "shift_against_O_pm_per_MV_per_cm": 0.52}, "Si": {"coordination": 4.0, "bond_A": 1.674, "bader_charge_e": 3.29, "mean_born_charge_e": 3.7, "shift_against_O_pm_per_MV_per_cm": 0.29}, "O": {"coordination": 3.1, "bond_A": 2.072, "bader_charge_e": -1.39, "mean_born_charge_e": -2.5}}, "largest_shear_stress_that_the_held_shape_leaves_GPa": 1.1, "vacancies'_and_guest_anions'_sites": [{"what": "anion vacancy", "bonded_sites": ["Hf", "Hf", "Si"], "nearest_dopant_A": 2.1}], "effective_polar_frequency_per_cm": 345, "ions'_part_of_the_permittivity_33": {"linear": 12.7, "between fields of ±1 MV/cm": 12.8}}}}, "changes": {"from": "HfO2, stress-free", "the polar phase's mean static permittivity": {"r²SCAN+rVV10": 5.1, "r²SCAN": 4.8, "PBEsol": 4.9, "LDA": 5.0, "HSE06": 4.6, "methods_agree_on_the_sign": "yes"}, "the polar phase's e33, in C/m²": {"r²SCAN+rVV10": -0.26, "r²SCAN": -0.35, "PBEsol": -0.09, "LDA": 0.11, "HSE06": -0.4, "methods_agree_on_the_sign": "no"}, "the polar phase's d33 with its plane clamped, in pm/V": {"r²SCAN+rVV10": -2.62, "r²SCAN": -1.5, "PBEsol": -1.12, "LDA": -0.29, "HSE06": -1.14, "methods_agree_on_the_sign": "yes"}, "the tetragonal phase's mean static permittivity": {"r²SCAN+rVV10": -51.1, "r²SCAN": -92.7, "PBEsol": -54.6, "LDA": -28.6, "HSE06": -52.5, "methods_agree_on_the_sign": "yes"}, "the monoclinic phase's mean static permittivity": {"r²SCAN+rVV10": -0.4, "r²SCAN": -0.4, "PBEsol": 0.6, "LDA": -0.5, "HSE06": -0.3, "methods_agree_on_the_sign": "no"}}, "r²SCAN+rVV10_structure_of_the_polar_phase": {"cell_A": [[10.459, 0.0, 0.0], [0.0, 9.945, 0.0], [0.0, 0.0, 10.044]], "fractional_positions": {"Al": "0.0063 0.9970 0.9991; 0.4667 0.5053 0.4845", "Hf": "0.9828 0.9920 0.4988; 0.0139 0.7611 0.7544; 0.0109 0.7699 0.2398; 0.9765 0.4883 0.9961; 0.9919 0.4954 0.5018; 0.0072 0.2388 0.7488; 0.0175 0.2547 0.2531; 0.7652 0.9843 0.7604; 0.7533 0.9948 0.2546; 0.7302 0.7364 0.9838; 0.7334 0.7490 0.4996; 0.7666 0.4912 0.2619; 0.7239 0.2675 0.9969; 0.7394 0.2716 0.5228; 0.4975 0.9927 0.9948; 0.4879 0.9942 0.5045; 0.5146 0.7383 0.7358; 0.5172 0.7556 0.2471; 0.4708 0.4879 0.0081; 0.5110 0.2630 0.7489; 0.5226 0.2671 0.2718; 0.2679 0.9888 0.7551; 0.2724 0.9953 0.2462; 0.2347 0.7586 0.9988; 0.2324 0.7622 0.4968; 0.2656 0.4946 0.7419; 0.2613 0.4922 0.2537; 0.2268 0.2544 0.0013; 0.2420 0.2593 0.5013", "Si": "0.7896 0.4983 0.7384", "O": "0.8604 0.8428 0.8711; 0.8856 0.8585 0.6221; 0.8584 0.8571 0.3702; 0.9016 0.9169 0.1210; 0.9263 0.5864 0.8113; 0.8149 0.5870 0.5856; 0.9308 0.5988 0.3288; 0.8191 0.5919 0.0861; 0.8299 0.3853 0.8720; 0.8979 0.3738 0.6388; 0.8676 0.3588 0.3841; 0.8790 0.3385 0.1218; 0.9176 0.0994 0.8731; 0.8370 0.1122 0.6127; 0.9217 0.0979 0.3302; 0.6099 0.8686 0.8673; 0.6395 0.8883 0.6216; 0.6134 0.8969 0.3708; 0.6522 0.8773 0.1181; 0.6881 0.6199 0.8120; 0.5632 0.6459 0.5598; 0.6821 0.6588 0.3213; 0.5641 0.6512 0.0690; 0.5826 0.3612 0.9071; 0.6699 0.3894 0.6752; 0.6094 0.4035 0.4080; 0.6316 0.3936 0.1433; 0.6687 0.1325 0.8525; 0.5794 0.1574 0.5861; 0.6837 0.1634 0.3486; 0.6099 0.1306 0.1103; 0.3634 0.8542 0.8753; 0.3869 0.8556 0.6245; 0.3658 0.8590 0.3737; 0.3982 0.8609 0.1221; 0.4283 0.5881 0.8283; 0.3200 0.5950 0.5653; 0.4307 0.5911 0.3196; 0.3078 0.5896 0.0760; 0.3451 0.3566 0.8717; 0.4033 0.3736 0.6207; 0.3671 0.3646 0.3805; 0.3811 0.3479 0.1312; 0.4306 0.0929 0.8270; 0.3265 0.0978 0.5828; 0.4324 0.0988 0.3334; 0.3313 0.0939 0.0705; 0.1077 0.8993 0.8844; 0.1353 0.8961 0.6283; 0.1114 0.8986 0.3748; 0.1497 0.8858 0.1299; 0.1784 0.6582 0.8217; 0.0690 0.6618 0.5752; 0.1761 0.6625 0.3195; 0.0554 0.6641 0.0626; 0.0929 0.3789 0.8743; 0.1424 0.3893 0.6241; 0.1167 0.3945 0.3756; 0.1278 0.3943 0.1239; 0.1749 0.1512 0.8245; 0.0733 0.1561 0.5720; 0.1849 0.1602 0.3249; 0.0709 0.1425 0.0832"}}, "notes_on_the_results": {"doubts": ["In HSE06 the polar cell lies 26% of the way from the pure phase to the tetragonal phase, so its piezoelectric constants can be far from an undistorted one's.", "The polar phase's softest strain has a modulus of 19 GPa in r²SCAN+rVV10, 17 GPa in r²SCAN, 21 GPa in PBEsol, 32 GPa in LDA and 14 GPa in HSE06, so the constants d that involve it are uncertain.", "In every method the tetragonal cell has distorted with the cell's own period, and only 35 to 39% of the Hf and Zr that could have eight bonds keep them. That can halve its permittivity."]}, "run_times": ["one phase's search with PET-MAD, and its r²SCAN+rVV10 relaxations in our DFT code, 6 runs (95 atoms): 471 to 2,236 s each on 8 vCPUs (AMD EPYC, Intel Xeon).", "r²SCAN+rVV10 relaxations and responses to fields and strains, for 3 phases, in our DFT code (95 atoms): 5,487 s on 16 vCPUs (Intel Xeon 6975P-C).", "the phases relaxed again in r²SCAN, in our DFT code, with steps from PET-MAD (95 atoms): 436 s on 8 vCPUs (Intel Xeon).", "r²SCAN relaxations and responses to fields and strains, for 3 phases, in our DFT code (95 atoms): 4,846 s on 16 vCPUs (Intel Xeon).", "the phases relaxed again in PBEsol, in our DFT code, with steps from PET-MAD (95 atoms): 398 s on 8 vCPUs (Intel Xeon).", "PBEsol relaxations and responses to fields and strains, for 3 phases, in our DFT code (95 atoms): 1,713 s on 16 vCPUs (Intel Xeon).", "the phases relaxed again in LDA, in our DFT code, with steps from PET-MAD (95 atoms): 460 s on 8 vCPUs (Intel Xeon).", "LDA relaxations and responses to fields and strains, for 3 phases, in our DFT code (95 atoms): 3,678 s on 16 vCPUs (Intel Xeon).", "HSE06 relaxations and responses to fields and strains, for 3 phases, in our DFT code (95 atoms): 24,882 s on 16 vCPUs (Intel Xeon 6975P-C)."]}